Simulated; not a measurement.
{"subject": "A step of wet etching: the Si–N bond of Si(NHSiH₃)F₂–NHSiH₃, attacked in water by H₂F₃⁻, with 3 further water molecules", "context": "The cluster is a free molecule that stands for one site of silicon nitride, with no lattice to hold it. The etchant is met in concentrated HF. Clusters and etchants are crossed systematically, so this needn't be a workable etch, and one step's rate isn't a film's etch rate.", "cluster_smiles": "F[Si:1](F)(N[SiH3])[NH:2][SiH3]", "etchant_smiles": "[F-:3].F.F", "numbered_atoms": "1 is the centre, 2 leaves it, and 3 or an atom like it attacks. Protons on N, O, S and halogens are free to move, so the names are of the starting forms.", "total_charge": -1, "method": {"search": "A learned potential (OrbMol-v2), with a correction for the solvent that we fitted to DFT, searched at random for the complexes, intermediates and saddles, with protons passing directly or by way of the other molecules. It kept only paths on which the named etchant breaks the named bond, though a water may bind the centre too, and which leave the cluster's other bonds whole. So an attack by another of the molecules, on another bond or on a capping group may be faster. Most of that search ran on a quicker network that we taught to copy the potential, which then refined the lowest. All structures are closed shells, so no path by way of radicals, or of the solid's own electrons and holes, was searched.", "structures_and_vibrations": "B3LYP-D4 in PySCF, in a C-PCM continuum of water with SMD's radii (but at least 2 Å for metals), then converged the lowest candidates, followed each saddle downhill to both its ends by relaxations in short steps, and gave the vibrations, by differences of its forces. Its basis is def2-SVP on H to F, and def2-TZVP on heavier atoms without the main groups' f functions, with diffuse functions on N, chalcogens and halogens. Every structure, vibration and energy here is from DFT or beyond. ", "energies": "Final energies are single points by PySCF, in the def2-TZVPD basis with density fitting, in SMD's continuum of water at 25 °C, with SMD18's radii for Br and I and at least 2 Å for each metal. Elements past Kr have def2's scalar-relativistic core potentials, and there is no other relativity, no spin–orbit coupling and no counterpoise correction. The second continuum is C-PCM, with 1.2 times the van der Waals radii (1.32 Å for H, and at least 2.4 Å for metals) and no surface tensions. The values in a vacuum are on the same structures. There most ions with two or more negative charges don't bind their last electrons, which only the basis holds in. CCSD(T) is a composite estimate of its basis limit in a vacuum, with ωB97M-V's solvation energy added: Hartree–Fock in quadruple zeta, MP2's correlation extrapolated from triple and quadruple zeta (both by PySCF), and Psi4's DLPNO-CCSD(T) less its local MP2 in triple zeta, with its normal cut-offs, but for a tight one on pairs and looser ones on triples. The bases are jun-cc-pV(n+d)Z for H, B to F and Al to Cl, cc-pwCVnZ for the d block, and aug-cc-pwCVnZ less its highest diffuse shell for the heavier p block, with core potentials from Cu on. The d block's outer cores and the heavier p block's d shells are correlated, and other cores are frozen. On 14 small reactions of ours, the local approximation was 0.014 eV (0.6% of their mean size) from canonical CCSD(T) on average, and at most 0.04 eV (3%), and bound every complex a little too weakly.", "charges_and_bond_orders": "Charges, Wiberg's bond orders (both in intrinsic atomic orbitals) and frontier levels are ωB97M-V's in SMD. Atoms are numbered by their lines in that point's own structure, and angles are in degrees.", "free_energies": "A free energy adds to each method's energy the zero-point and thermal terms of a rigid rotor and harmonic oscillator, with Grimme's free-rotor entropy for soft modes, at 1 mol/L. Each state is the lowest arrangement that was found for it, with no symmetry number or entropy of conformers, so values are for one bond. Changes of conformer and of hydrogen bonds, the moves of protons away from an intermediate's centre or within the reactants' and products' complexes, and a metal's uptake of water are all taken to be fast.", "barriers_and_rates": "The barrier is the largest rise in free energy along the path, from the separate reactants, their complex, or any intermediate that is reached before that rise's top. B3LYP-D4, with estimated thermal terms, judges which minima off the path are so reached. But where such a minimum seemed deep enough to raise the barrier, and its way in lay within about 30 kJ/mol of that top, ωB97M-V at 25 °C settles it for all methods. Every method's barrier is along the path that is lowest by ωB97M-V, which needn't be its own lowest. Rates are Eyring's, with no tunnelling or recrossing. The continuum is that of pure water at 25 °C at every temperature, which is a rough stand-in for a hot or concentrated bath, and its own entropy is counted in the energy. Bringing molecules together costs a gas's entropy here, so a barrier from the separate reactants probably grows too fast with temperature, by roughly 15 kJ/mol in 100 K, and these rates give no reliable activation energy."}, "known_errors": "These calculations missed their check against measurements, in every method. On 31 measured rates of molecules in water, ωB97M-V's barriers are 13 kJ/mol (17%) off on average, which is over a hundredfold in rate. It orders 49 of 53 clearly different pairs of molecules' rates rightly, but its differences are about as far off as the measured ones are large. Against 19 etch rates of Si, Ge and their compounds, each taken as one site's barrier, it's 27 kJ/mol (30%) off, and orders only 16 of 21 clear pairs rightly, so it doesn't predict selectivities. Its 22 activation energies are 30 kJ/mol (51%) too low on average. No molecule tested an oxidation, fluoride's attack on Si, or any bond of Si or Ge but Si–O, and nothing tested HfO₂, ZrO₂, a low-k film or any III–V compound but AlN. For Si–N bonds, ωB97M-V's barriers are 38 kJ/mol (40%) too low on average against six etch rates of silicon nitride, and they wrongly make it faster than silica in dilute HF. In our own tests, three new searches in place of the one, with an earlier and less thorough way of following them up, moved 102 barriers by 4 kJ/mol (6%) on average, 13 of them by over 10, and by at most 26. Converging and vibrating the structures again in a triple-zeta basis on every atom moved 21 smaller cases' barriers by 1.2 kJ/mol (1.4%) on average, and by at most 4. The forces leave out the grid's response. Adding it, on a finer grid, moved 34 structures' free energies by 0.3 kJ/mol on average (0.4% of a typical barrier), and by at most 3.", "separate_reactants": {"about": "The zero of every level is the cluster alone at 1 mol/L, and the etchant together with its waters at 1 mol/L, each in the continuum.", "cluster": {"centre": "Si2", "centre's_charge": 1.96, "centre's_neighbours": [{"atoms": "Si2–N6", "group": "NH(Si), which leaves", "length_ang": 1.686, "bond_order": 0.83, "charge": -1.21, "hydrogen_bonds_accepted": 0}, {"atoms": "Si2–F1", "group": "F", "length_ang": 1.614, "bond_order": 0.62, "charge": -0.58, "hydrogen_bonds_accepted": 0, "angle_from_the_leaving_atom": 106}, {"atoms": "Si2–F3", "group": "F", "length_ang": 1.614, "bond_order": 0.62, "charge": -0.58, "hydrogen_bonds_accepted": 0, "angle_from_the_leaving_atom": 114}, {"atoms": "Si2–N4", "group": "NH(Si)", "length_ang": 1.686, "bond_order": 0.83, "charge": -1.21, "hydrogen_bonds_accepted": 0, "angle_from_the_leaving_atom": 114}], "highest_filled_eV": -10.273, "lowest_empty_eV": 0.793}, "etchant_with_its_waters": {"molecules": "HF₂⁻ + HF + 3 H₂O", "highest_filled_eV": -11.493}}, "mechanism": "associative: the centre takes a new group, and the bond breaks afterwards", "lowest_path_found": [{"point": "the reactants' complex", "molecules": "Si₃H₈N₂F₂ + HF₂⁻ + HF + 3 H₂O", "free_energy_at_25_C_kJ_per_mol": {"ωB97M-V": 27.0, "PBE0-D3(BJ)": 25.2, "r²SCAN-D4": 20.6, "LC-ωPBE-D3(BJ)": 31.4, "ωB97M-V in C-PCM": 29.8}, "energy_without_thermal_terms_by_ωB97M-V_kJ_per_mol": -30.2, "centre": "Si2", "centre's_charge": 1.94, "centre's_neighbours": [{"atoms": "Si2–N6", "group": "NH(Si), which leaves", "length_ang": 1.684, "bond_order": 0.84, "charge": -1.21, "hydrogen_bonds_accepted": 0}, {"atoms": "Si2–F1", "group": "F", "length_ang": 1.621, "bond_order": 0.61, "charge": -0.58, "hydrogen_bonds_accepted": 0, "angle_from_the_leaving_atom": 106}, {"atoms": "Si2–F3", "group": "F", "length_ang": 1.614, "bond_order": 0.62, "charge": -0.58, "hydrogen_bonds_accepted": 0, "angle_from_the_leaving_atom": 114}, {"atoms": "Si2–N4", "group": "NH(Si)", "length_ang": 1.681, "bond_order": 0.84, "charge": -1.22, "hydrogen_bonds_accepted": 0, "angle_from_the_leaving_atom": 115}]}, {"point": "saddle 1", "what": "Between the two ends of its descents, Si2–F8 forms and H24 moves from F8 to O11.", "unstable_mode_per_cm": "87i", "that_mode_mostly_changes": ["Si2–F8", "O11–H24", "F8–H24"], "free_energy_at_25_C_kJ_per_mol": {"ωB97M-V": 41.1, "PBE0-D3(BJ)": 46.9, "r²SCAN-D4": 30.0, "LC-ωPBE-D3(BJ)": 51.7, "ωB97M-V in C-PCM": 53.6}, "energy_without_thermal_terms_by_ωB97M-V_kJ_per_mol": -26.2, "centre": "Si2", "centre's_charge": 1.95, "centre's_neighbours": [{"atoms": "Si2–N6", "group": "NH(Si), which leaves", "length_ang": 1.705, "bond_order": 0.79, "charge": -1.19, "hydrogen_bonds_accepted": 1}, {"atoms": "Si2–F1", "group": "F", "length_ang": 1.608, "bond_order": 0.63, "charge": -0.58, "hydrogen_bonds_accepted": 0, "angle_from_the_leaving_atom": 111}, {"atoms": "Si2–F3", "group": "F", "length_ang": 1.622, "bond_order": 0.61, "charge": -0.59, "hydrogen_bonds_accepted": 0, "angle_from_the_leaving_atom": 102}, {"atoms": "Si2–N4", "group": "NH(Si)", "length_ang": 1.689, "bond_order": 0.82, "charge": -1.2, "hydrogen_bonds_accepted": 0, "angle_from_the_leaving_atom": 122}, {"atoms": "Si2–F8", "group": "F", "length_ang": 2.783, "bond_order": 0.06, "charge": -0.59, "hydrogen_bonds_accepted": 2, "angle_from_the_leaving_atom": 79}], "other_changing_bonds": [{"atoms": "F8–H24", "length_ang": 1.147, "bond_order": 0.4}, {"atoms": "O11–H24", "length_ang": 1.203, "bond_order": 0.43}]}, {"point": "intermediate 1", "what": "an adduct", "molecules": "Si₃H₈N₂F₃⁻ + 2 HF + 3 H₂O", "free_energy_at_25_C_kJ_per_mol": {"ωB97M-V": 3.3, "PBE0-D3(BJ)": 9.9, "r²SCAN-D4": -3.6, "LC-ωPBE-D3(BJ)": 11.8, "ωB97M-V in C-PCM": 12.0}, "energy_without_thermal_terms_by_ωB97M-V_kJ_per_mol": -67.7, "centre": "Si2", "centre's_charge": 1.9, "centre's_neighbours": [{"atoms": "Si2–N6", "group": "NH(Si), which leaves", "length_ang": 1.744, "bond_order": 0.72, "charge": -1.18, "hydrogen_bonds_accepted": 1}, {"atoms": "Si2–F1", "group": "F", "length_ang": 1.652, "bond_order": 0.58, "charge": -0.61, "hydrogen_bonds_accepted": 0, "angle_from_the_leaving_atom": 115}, {"atoms": "Si2–F3", "group": "F", "length_ang": 1.731, "bond_order": 0.46, "charge": -0.63, "hydrogen_bonds_accepted": 0, "angle_from_the_leaving_atom": 90}, {"atoms": "Si2–N4", "group": "NH(Si)", "length_ang": 1.725, "bond_order": 0.77, "charge": -1.19, "hydrogen_bonds_accepted": 0, "angle_from_the_leaving_atom": 126}, {"atoms": "Si2–F8", "group": "F", "length_ang": 1.752, "bond_order": 0.45, "charge": -0.62, "hydrogen_bonds_accepted": 1, "angle_from_the_leaving_atom": 91}]}, {"point": "saddle 2", "what": "Between the two ends of its descents, H22 moves from O12 to N4 and H23 moves from F10 to F8.", "unstable_mode_per_cm": "936i", "that_mode_mostly_changes": ["N4–H22", "O12–H22"], "free_energy_at_25_C_kJ_per_mol": {"ωB97M-V": 8.4, "PBE0-D3(BJ)": 8.3, "r²SCAN-D4": -6.2, "LC-ωPBE-D3(BJ)": 12.4, "ωB97M-V in C-PCM": 18.1}, "energy_without_thermal_terms_by_ωB97M-V_kJ_per_mol": -61.2, "centre": "Si2", "centre's_charge": 1.92, "centre's_neighbours": [{"atoms": "Si2–N6", "group": "NH(Si), which leaves", "length_ang": 1.714, "bond_order": 0.8, "charge": -1.18, "hydrogen_bonds_accepted": 0}, {"atoms": "Si2–F1", "group": "F", "length_ang": 1.718, "bond_order": 0.47, "charge": -0.63, "hydrogen_bonds_accepted": 0, "angle_from_the_leaving_atom": 91}, {"atoms": "Si2–F3", "group": "F", "length_ang": 1.723, "bond_order": 0.48, "charge": -0.62, "hydrogen_bonds_accepted": 1, "angle_from_the_leaving_atom": 92}, {"atoms": "Si2–N4", "group": "NH(Si)", "length_ang": 1.801, "bond_order": 0.62, "charge": -1.08, "hydrogen_bonds_accepted": 1, "angle_from_the_leaving_atom": 125}, {"atoms": "Si2–F9", "group": "F", "length_ang": 1.65, "bond_order": 0.59, "charge": -0.59, "hydrogen_bonds_accepted": 1, "angle_from_the_leaving_atom": 121}], "other_changing_bonds": [{"atoms": "N4–H22", "length_ang": 1.322, "bond_order": 0.4}, {"atoms": "F8–H23", "length_ang": 1.2, "bond_order": 0.36}, {"atoms": "F10–H23", "length_ang": 1.091, "bond_order": 0.46}, {"atoms": "O12–H22", "length_ang": 1.202, "bond_order": 0.44}]}, {"point": "intermediate 2", "what": "an adduct", "molecules": "Si₃H₉N₂F₃ + HF₂⁻ + 3 H₂O", "free_energy_at_25_C_kJ_per_mol": {"ωB97M-V": -10.5, "PBE0-D3(BJ)": -1.4, "r²SCAN-D4": -15.3, "LC-ωPBE-D3(BJ)": -1.4, "ωB97M-V in C-PCM": -0.2}, "energy_without_thermal_terms_by_ωB97M-V_kJ_per_mol": -88.1, "centre": "Si2", "centre's_charge": 1.94, "centre's_neighbours": [{"atoms": "Si2–N6", "group": "NH(Si), which leaves", "length_ang": 1.707, "bond_order": 0.81, "charge": -1.19, "hydrogen_bonds_accepted": 0}, {"atoms": "Si2–F1", "group": "F", "length_ang": 1.722, "bond_order": 0.47, "charge": -0.61, "hydrogen_bonds_accepted": 1, "angle_from_the_leaving_atom": 91}, {"atoms": "Si2–F3", "group": "F", "length_ang": 1.7, "bond_order": 0.5, "charge": -0.63, "hydrogen_bonds_accepted": 0, "angle_from_the_leaving_atom": 93}, {"atoms": "Si2–N4", "group": "NH₂(Si)", "length_ang": 1.847, "bond_order": 0.54, "charge": -0.97, "hydrogen_bonds_accepted": 0, "angle_from_the_leaving_atom": 121}, {"atoms": "Si2–F8", "group": "F", "length_ang": 1.637, "bond_order": 0.61, "charge": -0.59, "hydrogen_bonds_accepted": 0, "angle_from_the_leaving_atom": 126}]}, {"point": "saddle 3", "what": "Between the two ends of its descents, Si2–F9 forms and H18 moves from F9 to F10.", "unstable_mode_per_cm": "81i", "that_mode_mostly_changes": ["Si2–F9"], "free_energy_at_25_C_kJ_per_mol": {"ωB97M-V": 3.0, "PBE0-D3(BJ)": 19.5, "r²SCAN-D4": 1.5, "LC-ωPBE-D3(BJ)": 14.7, "ωB97M-V in C-PCM": 13.9}, "energy_without_thermal_terms_by_ωB97M-V_kJ_per_mol": -71.9, "centre": "Si2", "centre's_charge": 1.93, "centre's_neighbours": [{"atoms": "Si2–N6", "group": "NH(Si), which leaves", "length_ang": 1.731, "bond_order": 0.71, "charge": -1.2, "hydrogen_bonds_accepted": 0}, {"atoms": "Si2–F1", "group": "F", "length_ang": 1.678, "bond_order": 0.52, "charge": -0.62, "hydrogen_bonds_accepted": 0, "angle_from_the_leaving_atom": 96}, {"atoms": "Si2–F3", "group": "F", "length_ang": 1.659, "bond_order": 0.58, "charge": -0.61, "hydrogen_bonds_accepted": 0, "angle_from_the_leaving_atom": 108}, {"atoms": "Si2–N4", "group": "NH₂(Si)", "length_ang": 1.915, "bond_order": 0.49, "charge": -0.94, "hydrogen_bonds_accepted": 0, "angle_from_the_leaving_atom": 103}, {"atoms": "Si2–F8", "group": "F", "length_ang": 1.675, "bond_order": 0.54, "charge": -0.63, "hydrogen_bonds_accepted": 0, "angle_from_the_leaving_atom": 99}, {"atoms": "Si2–F9", "group": "F", "length_ang": 2.553, "bond_order": 0.12, "charge": -0.59, "hydrogen_bonds_accepted": 2, "angle_from_the_leaving_atom": 177}], "other_changing_bonds": [{"atoms": "F9–H18", "length_ang": 1.19, "bond_order": 0.37}, {"atoms": "F10–H18", "length_ang": 1.097, "bond_order": 0.45}]}, {"point": "intermediate 3", "what": "an adduct", "molecules": "Si₃H₉N₂F₄⁻ + HF + 3 H₂O", "free_energy_at_25_C_kJ_per_mol": {"ωB97M-V": -32.6, "PBE0-D3(BJ)": -17.4, "r²SCAN-D4": -37.1, "LC-ωPBE-D3(BJ)": -22.4, "ωB97M-V in C-PCM": -19.6}, "energy_without_thermal_terms_by_ωB97M-V_kJ_per_mol": -116.2, "centre": "Si2", "centre's_charge": 1.92, "centre's_neighbours": [{"atoms": "Si2–N6", "group": "NH(Si), which leaves", "length_ang": 1.828, "bond_order": 0.59, "charge": -1.15, "hydrogen_bonds_accepted": 1}, {"atoms": "Si2–F1", "group": "F", "length_ang": 1.694, "bond_order": 0.52, "charge": -0.64, "hydrogen_bonds_accepted": 0, "angle_from_the_leaving_atom": 93}, {"atoms": "Si2–F3", "group": "F", "length_ang": 1.709, "bond_order": 0.51, "charge": -0.65, "hydrogen_bonds_accepted": 0, "angle_from_the_leaving_atom": 177}, {"atoms": "Si2–N4", "group": "NH₂(Si)", "length_ang": 1.997, "bond_order": 0.41, "charge": -0.94, "hydrogen_bonds_accepted": 0, "angle_from_the_leaving_atom": 92}, {"atoms": "Si2–F8", "group": "F", "length_ang": 1.727, "bond_order": 0.47, "charge": -0.62, "hydrogen_bonds_accepted": 1, "angle_from_the_leaving_atom": 91}, {"atoms": "Si2–F9", "group": "F", "length_ang": 1.716, "bond_order": 0.47, "charge": -0.63, "hydrogen_bonds_accepted": 0, "angle_from_the_leaving_atom": 91}]}, {"point": "saddle 4", "what": "Between the two ends of its descents, H27 moves from F10 to O12 and H28 moves from O12 to N6.", "unstable_mode_per_cm": "658i", "that_mode_mostly_changes": ["N6–H28", "F10–H27", "O12–H28", "O12–H27"], "free_energy_at_25_C_kJ_per_mol": {"ωB97M-V": -33.5, "PBE0-D3(BJ)": -23.6, "r²SCAN-D4": -45.6, "LC-ωPBE-D3(BJ)": -27.9, "ωB97M-V in C-PCM": -19.6}, "energy_without_thermal_terms_by_ωB97M-V_kJ_per_mol": -109.6, "note": "By ωB97M-V, with the thermal terms, it lies under a neighbouring minimum, and so is no barrier from that side.", "centre": "Si2", "centre's_charge": 1.92, "centre's_neighbours": [{"atoms": "Si2–N6", "group": "NH(Si), which leaves", "length_ang": 1.854, "bond_order": 0.56, "charge": -1.1, "hydrogen_bonds_accepted": 1}, {"atoms": "Si2–F1", "group": "F", "length_ang": 1.69, "bond_order": 0.52, "charge": -0.64, "hydrogen_bonds_accepted": 0, "angle_from_the_leaving_atom": 92}, {"atoms": "Si2–F3", "group": "F", "length_ang": 1.713, "bond_order": 0.48, "charge": -0.62, "hydrogen_bonds_accepted": 0, "angle_from_the_leaving_atom": 91}, {"atoms": "Si2–N4", "group": "NH₂(Si)", "length_ang": 1.986, "bond_order": 0.42, "charge": -0.94, "hydrogen_bonds_accepted": 0, "angle_from_the_leaving_atom": 92}, {"atoms": "Si2–F8", "group": "F", "length_ang": 1.721, "bond_order": 0.48, "charge": -0.62, "hydrogen_bonds_accepted": 1, "angle_from_the_leaving_atom": 90}, {"atoms": "Si2–F9", "group": "F", "length_ang": 1.702, "bond_order": 0.52, "charge": -0.65, "hydrogen_bonds_accepted": 0, "angle_from_the_leaving_atom": 177}], "other_changing_bonds": [{"atoms": "N6–H28", "length_ang": 1.433, "bond_order": 0.31}, {"atoms": "F10–H27", "length_ang": 1.174, "bond_order": 0.38}, {"atoms": "O12–H27", "length_ang": 1.177, "bond_order": 0.46}, {"atoms": "O12–H28", "length_ang": 1.119, "bond_order": 0.53}]}, {"point": "intermediate 4", "what": "an adduct", "molecules": "Si₃H₁₀N₂F₄ + F⁻ + 3 H₂O", "free_energy_at_25_C_kJ_per_mol": {"ωB97M-V": -87.7, "PBE0-D3(BJ)": -68.2, "r²SCAN-D4": -87.1, "LC-ωPBE-D3(BJ)": -80.0, "ωB97M-V in C-PCM": -60.7}, "energy_without_thermal_terms_by_ωB97M-V_kJ_per_mol": -175.5, "centre": "Si2", "centre's_charge": 1.95, "centre's_neighbours": [{"atoms": "Si2–N6", "group": "NH₂(Si), which leaves", "length_ang": 1.951, "bond_order": 0.45, "charge": -0.95, "hydrogen_bonds_accepted": 0}, {"atoms": "Si2–F1", "group": "F", "length_ang": 1.677, "bond_order": 0.54, "charge": -0.63, "hydrogen_bonds_accepted": 0, "angle_from_the_leaving_atom": 178}, {"atoms": "Si2–F3", "group": "F", "length_ang": 1.677, "bond_order": 0.54, "charge": -0.63, "hydrogen_bonds_accepted": 0, "angle_from_the_leaving_atom": 88}, {"atoms": "Si2–N4", "group": "NH₂(Si)", "length_ang": 1.958, "bond_order": 0.45, "charge": -0.94, "hydrogen_bonds_accepted": 0, "angle_from_the_leaving_atom": 90}, {"atoms": "Si2–F8", "group": "F", "length_ang": 1.699, "bond_order": 0.5, "charge": -0.62, "hydrogen_bonds_accepted": 1, "angle_from_the_leaving_atom": 88}, {"atoms": "Si2–F9", "group": "F", "length_ang": 1.699, "bond_order": 0.49, "charge": -0.62, "hydrogen_bonds_accepted": 0, "angle_from_the_leaving_atom": 88}]}, {"point": "held point 1", "what": "No clearly lower saddle was found for this part, in which Si2–N6 breaks. So B3LYP-D4 held that bond at a series of lengths, and relaxed each structure from its neighbour, starting from an arrangement that the learned potential had searched for. This is that scan's highest point.", "scan's_lengths_ang": [1.95, 1.96, 2.1, 2.25, 2.42, 2.58, 2.75, 2.91, 3.07, 3.23, 3.4, 3.56], "scan's_B3LYP-D4_energies_above_a_minimum_with_the_bond_whole_kJ_per_mol": [2.6, 2.6, 7.8, 19.6, 32.4, 43.4, 51.9, 58.7, 64.0, 68.3, 70.9, 72.0], "free_energy_at_25_C_kJ_per_mol": {"ωB97M-V": -33.3, "PBE0-D3(BJ)": -18.3, "r²SCAN-D4": -36.5, "LC-ωPBE-D3(BJ)": -20.3, "ωB97M-V in C-PCM": -20.4}, "energy_without_thermal_terms_by_ωB97M-V_kJ_per_mol": -102.7, "centre": "Si2", "centre's_charge": 2.05, "centre's_neighbours": [{"atoms": "Si2–N6", "group": "NH₂(Si), which leaves", "length_ang": 3.558, "bond_order": 0, "charge": -1.05, "hydrogen_bonds_accepted": 0}, {"atoms": "Si2–F1", "group": "F", "length_ang": 1.624, "bond_order": 0.6, "charge": -0.6, "hydrogen_bonds_accepted": 0, "angle_from_the_leaving_atom": 173}, {"atoms": "Si2–F3", "group": "F", "length_ang": 1.663, "bond_order": 0.57, "charge": -0.62, "hydrogen_bonds_accepted": 0, "angle_from_the_leaving_atom": 93}, {"atoms": "Si2–N4", "group": "NH₂(Si)", "length_ang": 1.899, "bond_order": 0.5, "charge": -0.98, "hydrogen_bonds_accepted": 0, "angle_from_the_leaving_atom": 82}, {"atoms": "Si2–F8", "group": "F", "length_ang": 1.631, "bond_order": 0.6, "charge": -0.6, "hydrogen_bonds_accepted": 0, "angle_from_the_leaving_atom": 67}, {"atoms": "Si2–F9", "group": "F", "length_ang": 1.635, "bond_order": 0.58, "charge": -0.58, "hydrogen_bonds_accepted": 0, "angle_from_the_leaving_atom": 67}]}, {"point": "the products' complex", "molecules": "Si₂H₅NF₅⁻ + SiH₅N + 3 H₂O", "free_energy_at_25_C_kJ_per_mol": {"ωB97M-V": -112.3, "PBE0-D3(BJ)": -89.4, "r²SCAN-D4": -110.4, "LC-ωPBE-D3(BJ)": -97.1, "ωB97M-V in C-PCM": -91.9}, "energy_without_thermal_terms_by_ωB97M-V_kJ_per_mol": -196.2, "centre": "Si2", "centre's_charge": 1.99, "centre's_neighbours": [{"atoms": "Si2–N6", "group": "NH₂(Si), which leaves", "length_ang": 4.112, "bond_order": 0, "charge": -1.02, "hydrogen_bonds_accepted": 1}, {"atoms": "Si2–F1", "group": "F", "length_ang": 1.712, "bond_order": 0.49, "charge": -0.62, "hydrogen_bonds_accepted": 1}, {"atoms": "Si2–F3", "group": "F", "length_ang": 1.721, "bond_order": 0.48, "charge": -0.62, "hydrogen_bonds_accepted": 1}, {"atoms": "Si2–N4", "group": "NH₂(Si)", "length_ang": 1.947, "bond_order": 0.44, "charge": -0.94, "hydrogen_bonds_accepted": 0}, {"atoms": "Si2–F8", "group": "F", "length_ang": 1.692, "bond_order": 0.51, "charge": -0.65, "hydrogen_bonds_accepted": 0}, {"atoms": "Si2–F9", "group": "F", "length_ang": 1.701, "bond_order": 0.5, "charge": -0.64, "hydrogen_bonds_accepted": 0}, {"atoms": "Si2–F10", "group": "F", "length_ang": 1.681, "bond_order": 0.54, "charge": -0.64, "hydrogen_bonds_accepted": 0}], "imaginary_modes_counted_as_real_per_cm": ["42i"]}], "barrier": {"at_25_C_kJ_per_mol": {"ωB97M-V": 54.4, "PBE0-D3(BJ)": 49.9, "r²SCAN-D4": 50.5, "LC-ωPBE-D3(BJ)": 59.8, "ωB97M-V in C-PCM": 53.6}, "range_over_the_methods_kJ_per_mol": 9.9, "that_range_as_percent_of_ωB97M-V's_barrier": 18, "by_ωB97M-V_it_runs": "from intermediate 4 to held point 1", "its_parts_by_ωB97M-V_kJ_per_mol": {"energy_in_a_vacuum": 25.9, "the_continuum": 46.9, "zero_point_energy": -13.3, "thermal_enthalpy": 2.4, "minus_T_times_entropy": -7.5}, "the_same_rise_by_the_structures'_B3LYP-D4_kJ_per_mol": 53.5}, "rates": [{"celsius": 25, "barrier_by_ωB97M-V_kJ_per_mol": 54.4, "log10_of_the_rate_per_second_with_1_mol_per_L_of_etchant": {"ωB97M-V": 3.3, "PBE0-D3(BJ)": 4.1, "r²SCAN-D4": 3.9, "LC-ωPBE-D3(BJ)": 2.3, "ωB97M-V in C-PCM": 3.4}}, {"celsius": 80, "barrier_by_ωB97M-V_kJ_per_mol": 53.5, "log10_of_the_rate_per_second_with_1_mol_per_L_of_etchant": {"ωB97M-V": 5.0, "PBE0-D3(BJ)": 4.3, "r²SCAN-D4": 5.5, "LC-ωPBE-D3(BJ)": 3.6, "ωB97M-V in C-PCM": 3.3}}], "net_reaction": {"about": "That bond's reaction with the neutral reagent, between separate molecules in the continuum with no explicit water, each at 1 mol/L but for water, which is pure. Against eight measured equilibria, ωB97M-V's net reactions are 28 kJ/mol (109%) too favourable for the four in which HF replaces a borate's OH, and 6 (47%) off on average for the rest. Against the NBS tables (Wagman et al., J. Phys. Chem. Ref. Data 11, Suppl. 2, 1982), ωB97M-V in SMD hydrates a lone HF 14 kJ/mol (43%) too weakly, and a water 4 kJ/mol (16%) too strongly, which by itself makes the side with HF too high.", "smiles": "F + F[Si](F)(N[SiH3])N[SiH3] >> F[Si](F)(F)N[SiH3] + N[SiH3]", "free_energy_at_25_C_kJ_per_mol": {"ωB97M-V": -54.6, "PBE0-D3(BJ)": -50.3, "r²SCAN-D4": -60.8, "LC-ωPBE-D3(BJ)": -46.9, "CCSD(T)": -56.7, "ωB97M-V in C-PCM": -57.0}, "energy_without_thermal_terms_by_ωB97M-V_kJ_per_mol": -46.4}, "other_saddles_or_held_points": {"about": "These are the structures' own B3LYP-D4 energies, with no thermal terms, above the reactants' complex. None is on the paths above.", "list": [{"between": ["the products' complex", "an adduct"], "is_a_saddle": true, "energy_kJ_per_mol": -28.4, "changing_bonds_ang": ["Si–N 3.17"]}, {"between": ["the products' complex", "an adduct"], "is_a_saddle": true, "energy_kJ_per_mol": -26.1, "changing_bonds_ang": ["Si–N 2.88"]}, {"between": ["intermediate 1", "an adduct"], "is_a_saddle": true, "energy_kJ_per_mol": -13.5, "changing_bonds_ang": ["N–H 1.35", "F–H 1.17", "F–H 1.12", "O–H 1.18"]}, {"between": ["an adduct", "an adduct"], "is_a_saddle": true, "energy_kJ_per_mol": -5.6, "changing_bonds_ang": ["Si–O 2.79", "F–H 1.13", "F–H 1.15"]}, {"between": ["the products' complex", "an adduct"], "is_a_saddle": true, "energy_kJ_per_mol": -5.3, "changing_bonds_ang": ["Si–N 2.87"]}, {"between": ["an adduct", "an adduct"], "is_a_saddle": true, "energy_kJ_per_mol": 1.6, "changing_bonds_ang": ["F–H 1.09", "F–H 1.20", "O–H 1.22", "O–H 1.46", "O–H 1.05", "O–H 1.21"]}, {"between": ["an adduct", "an adduct"], "is_a_saddle": true, "energy_kJ_per_mol": 11.3, "changing_bonds_ang": ["N–H 2.18", "F–H 0.95"]}]}, "starts_in_the_search": 8951, "doubts": ["Some of these results are doubtful; see the notes after them."], "series": ["SiF–NHSiH₃, with F or NHSiH₃ on the centre, in which what changes is the number of NHSiH₃ groups on the centre", "Si(NHSiH₃)F₂–NHSiH₃ with each etchant"], "structures_ang": {"the separate cluster": ["F 1.047 -1.564 2.110", "Si 0.684 -1.222 0.575", "F 1.247 -2.531 -0.185", "N -0.971 -1.162 0.260", "Si -2.126 0.134 0.426", "N 1.510 0.198 0.194", "Si 1.306 1.330 -1.116", "H -1.381 -2.060 -0.014", "H -3.137 -0.185 1.464", "H -2.832 0.370 -0.856", "H -1.376 1.348 0.819", "H 2.313 0.393 0.799", "H 1.155 2.708 -0.588", "H 0.088 0.936 -1.858", "H 2.475 1.307 -2.031"], "the reactants' complex": ["F 1.109 -1.449 -1.848", "Si 1.355 -1.415 -0.246", "F 2.637 -2.384 -0.095", "N 0.099 -2.113 0.627", "Si -0.107 -3.661 1.386", "N 1.669 0.192 0.146", "Si 1.664 1.010 1.681", "F -1.095 3.660 -0.147", "F 2.141 2.012 -2.092", "F -1.958 2.190 1.373", "O -1.497 0.060 -2.287", "O -0.202 2.430 -2.282", "O -2.160 -0.236 0.358", "H -0.728 -1.494 0.684", "H -1.400 -4.260 0.971", "H -0.116 -3.545 2.867", "H 1.008 -4.545 0.979", "H 1.986 0.778 -0.640", "H 1.308 2.430 1.459", "H 0.682 0.357 2.576", "H 2.994 0.968 2.347", "H 1.114 2.200 -2.174", "H -1.526 2.924 0.623", "H -0.811 -0.608 -2.447", "H -1.774 -0.080 -1.346", "H -0.532 2.907 -1.474", "H -0.687 1.559 -2.296", "H -2.108 0.664 0.771", "H -3.062 -0.548 0.525"], "saddle 1": ["F 1.642 1.739 0.648", "Si 1.868 0.147 0.616", "F 3.390 0.010 0.073", "N 1.877 -0.483 2.184", "Si 0.971 -0.174 3.639", "N 0.973 -0.580 -0.640", "Si 1.586 -1.591 -1.932", "F -0.729 0.587 1.513", "F -3.357 0.257 -1.282", "F -2.249 0.394 -3.308", "O -1.795 1.953 -0.074", "O -1.943 -1.529 0.251", "O -0.135 1.758 -2.155", "H 2.580 -1.217 2.303", "H -0.293 -0.942 3.744", "H 0.702 1.270 3.811", "H 1.849 -0.627 4.750", "H 0.353 1.024 -1.725", "H 2.310 -2.787 -1.431", "H 2.512 -0.807 -2.782", "H 0.415 -2.028 -2.725", "H -2.501 -0.968 -0.331", "H -2.776 0.316 -2.399", "H -1.240 1.282 0.756", "H -2.501 1.363 -0.466", "H -1.581 -0.891 0.896", "H 0.006 -0.819 -0.388", "H -0.798 1.303 -2.717", "H -1.139 2.040 -0.828"], "intermediate 1": ["F 1.504 2.041 1.002", "Si 1.190 0.431 1.195", "F 2.773 0.068 0.597", "N 1.581 -0.309 2.704", "Si 3.055 -1.095 3.137", "N 0.489 -0.358 -0.194", "Si 1.331 -1.450 -1.249", "F -0.402 0.863 1.785", "F -3.909 0.818 -0.218", "F -1.826 0.281 -3.621", "O -2.055 2.225 0.192", "O -2.870 -0.992 -1.846", "O -0.370 1.893 -1.870", "H 0.851 -0.302 3.414", "H 2.885 -1.601 4.526", "H 4.235 -0.191 3.131", "H 3.384 -2.257 2.272", "H 0.072 1.165 -1.374", "H 2.064 -2.531 -0.540", "H 2.293 -0.743 -2.130", "H 0.305 -2.092 -2.113", "H -3.318 -0.361 -1.226", "H -2.282 -0.268 -2.895", "H -1.494 1.774 0.868", "H -3.063 1.471 -0.022", "H -3.565 -1.585 -2.173", "H -0.516 -0.524 -0.135", "H -0.853 1.427 -2.582", "H -1.488 2.203 -0.633"], "saddle 2": ["F 0.150 0.580 -2.337", "Si -0.849 0.320 -0.962", "F -1.786 -0.010 0.444", "N 0.581 0.654 0.081", "Si 1.763 1.888 -0.427", "N -1.955 1.511 -1.506", "Si -1.902 2.420 -2.978", "F 2.580 -1.287 2.904", "F -1.007 -1.260 -1.411", "F 0.570 -1.144 3.994", "O 0.050 -3.317 0.337", "O 1.924 -1.451 0.450", "O -1.352 -2.029 2.298", "H 0.275 0.830 1.044", "H 2.726 1.287 -1.372", "H 2.472 2.306 0.805", "H 1.093 3.059 -1.031", "H -2.764 1.679 -0.909", "H -0.711 3.299 -3.081", "H -3.114 3.281 -2.994", "H -1.932 1.562 -4.191", "H 1.270 -0.462 0.252", "H 1.535 -1.208 3.488", "H -0.478 -2.957 1.097", "H -0.410 -2.964 -0.444", "H 1.281 -2.225 0.398", "H 2.226 -1.404 1.412", "H -0.677 -1.687 2.927", "H -1.557 -1.273 1.712"], "intermediate 2": ["F 0.416 0.376 -1.758", "Si -0.259 -1.179 -1.458", "F -1.011 -2.658 -1.086", "N -0.391 -0.707 0.322", "Si -0.535 -1.998 1.584", "N 1.141 -1.935 -2.074", "Si 2.583 -1.186 -2.686", "F -1.574 -0.738 -2.328", "F 1.728 0.879 1.279", "F 0.579 2.846 1.588", "O -2.529 1.098 0.563", "O -1.530 1.988 3.004", "O -0.727 2.768 -0.797", "H -1.229 -0.063 0.414", "H -0.285 -1.310 2.870", "H -1.903 -2.543 1.550", "H 0.502 -3.014 1.329", "H 1.138 -2.953 -2.067", "H 3.501 -2.288 -3.073", "H 3.264 -0.344 -1.672", "H 2.332 -0.346 -3.884", "H 1.216 1.809 1.433", "H 0.412 -0.091 0.573", "H -2.059 1.760 0.005", "H -2.313 1.386 1.481", "H -1.221 1.229 3.522", "H -0.722 2.329 2.549", "H -0.231 2.878 0.046", "H -0.294 2.008 -1.229"], "saddle 3": ["F 1.135 0.066 -1.343", "Si -0.303 0.931 -1.312", "F -0.522 0.606 -2.924", "N -0.452 0.390 0.519", "Si -0.039 1.657 1.740", "N 0.417 2.501 -1.185", "Si 2.070 2.921 -1.451", "F -1.912 1.378 -1.187", "F -1.318 -1.411 -1.359", "F -2.764 -1.711 0.387", "O 1.063 -1.941 1.378", "O 0.645 -3.197 -1.092", "O -1.385 -2.545 2.564", "H 0.153 -0.438 0.714", "H 1.402 1.945 1.642", "H -0.888 2.840 1.512", "H -0.350 1.053 3.056", "H -2.087 -1.591 -0.469", "H 2.566 2.533 -2.800", "H 2.976 2.290 -0.459", "H 2.185 4.397 -1.325", "H -1.408 0.058 0.701", "H -1.943 -2.293 1.793", "H 0.258 -2.238 1.862", "H 1.033 -2.442 0.532", "H 1.332 -3.024 -1.753", "H -0.063 -2.535 -1.279", "H -0.233 3.286 -1.173", "H -1.568 -3.485 2.710"], "intermediate 3": ["F -0.247 -1.984 2.002", "Si 0.610 -0.734 1.243", "F 1.571 -0.539 2.641", "N 1.689 0.779 0.512", "Si 3.330 0.419 -0.115", "N -0.369 -0.858 -0.296", "Si 0.000 -1.955 -1.582", "F -0.471 0.465 1.858", "F 1.776 -1.830 0.623", "F -4.060 0.512 -0.197", "O 0.085 2.328 -1.466", "O -2.883 -1.477 0.425", "O -1.944 2.232 0.388", "H -2.731 1.718 0.116", "H 3.967 1.722 -0.432", "H 3.207 -0.376 -1.349", "H 4.117 -0.264 0.927", "H -0.675 0.049 -0.653", "H -1.059 -1.814 -2.621", "H 1.299 -1.738 -2.273", "H -0.029 -3.355 -1.091", "H 1.768 1.453 1.282", "H -1.451 1.619 0.973", "H 1.149 1.284 -0.216", "H -0.698 2.377 -0.864", "H -2.912 -1.616 1.385", "H -3.567 -0.361 0.092", "H -1.897 -1.291 0.200", "H 0.424 3.235 -1.513"], "saddle 4": ["F -0.234 -1.966 2.007", "Si 0.625 -0.705 1.279", "F 1.780 -1.791 0.628", "N 1.684 0.804 0.540", "Si 3.327 0.457 -0.098", "N -0.392 -0.824 -0.266", "Si -0.002 -1.959 -1.537", "F -0.456 0.480 1.901", "F 1.591 -0.528 2.668", "F -3.957 0.628 -0.240", "O 0.081 2.399 -1.368", "O -2.807 -1.323 0.386", "O -1.957 2.280 0.454", "H -2.728 1.738 0.161", "H 3.952 1.768 -0.402", "H 3.199 -0.324 -1.340", "H 4.120 -0.235 0.934", "H -0.576 0.099 -0.669", "H -1.060 -1.844 -2.577", "H 1.298 -1.717 -2.208", "H -0.030 -3.339 -1.001", "H 1.765 1.477 1.311", "H -1.453 1.675 1.035", "H 1.142 1.315 -0.183", "H -0.185 1.957 -2.188", "H -2.859 -1.438 1.348", "H -3.405 -0.354 0.089", "H -1.732 -1.132 0.139", "H -0.730 2.402 -0.800"], "intermediate 4": ["F -1.212 1.017 3.127", "Si -1.244 0.250 1.636", "F -2.726 -0.475 1.937", "N 0.488 1.072 1.239", "Si 1.946 0.430 2.089", "N -1.240 -0.606 -0.117", "Si -0.826 -2.358 -0.222", "F -1.981 1.593 0.900", "F -0.398 -1.093 2.241", "F 0.642 0.833 -1.561", "O -1.000 2.951 -1.390", "O -0.426 -0.226 -3.765", "O 2.765 -0.750 -1.517", "H 0.382 2.068 1.468", "H 3.047 1.377 1.795", "H 2.265 -0.897 1.537", "H 1.682 0.401 3.538", "H -0.610 -0.087 -0.766", "H -1.112 -2.766 -1.618", "H -1.678 -3.118 0.710", "H 0.613 -2.508 0.058", "H 0.667 1.071 0.213", "H 1.969 -0.163 -1.526", "H -1.465 2.641 -0.593", "H -0.350 2.228 -1.548", "H -0.557 -1.159 -3.541", "H -0.016 0.167 -2.956", "H -2.179 -0.457 -0.505", "H 2.554 -1.433 -0.863"], "held point 1": ["F -0.685 0.648 3.355", "Si -1.156 -0.085 1.985", "F -2.541 -0.712 2.659", "N 0.377 0.551 1.064", "Si 1.987 -0.184 1.395", "N -1.831 -1.538 -1.192", "Si -1.169 -3.117 -1.124", "F -2.052 0.880 1.022", "F -0.553 -1.596 1.821", "F 0.071 0.589 -1.616", "O 0.024 3.171 -1.526", "O 1.983 -0.958 -2.486", "O 0.508 3.440 1.151", "H 0.430 1.581 1.225", "H 3.005 0.781 0.928", "H 2.082 -1.448 0.643", "H 2.110 -0.405 2.850", "H -1.230 -0.747 -1.447", "H -1.227 -3.889 -2.403", "H -1.887 -3.945 -0.117", "H 0.260 -3.000 -0.745", "H 0.208 0.493 0.022", "H 0.323 3.437 0.177", "H 0.738 3.506 -2.089", "H 0.060 2.175 -1.617", "H 1.994 -1.701 -1.865", "H 1.253 -0.369 -2.154", "H -2.797 -1.386 -1.473", "H -0.283 3.827 1.556"], "the products' complex": ["F -0.867 1.923 1.446", "Si -1.405 2.038 -0.175", "F 0.092 2.777 -0.593", "N -0.571 0.306 -0.484", "Si -0.817 -0.506 -2.063", "N -1.149 -1.621 1.684", "Si -0.261 -3.075 1.350", "F -2.829 1.216 0.223", "F -1.861 2.076 -1.813", "F -2.104 3.538 0.119", "O 1.404 0.643 2.434", "O 2.747 -0.224 0.130", "O 2.378 1.798 -1.704", "H 0.438 0.396 -0.312", "H -0.163 -1.833 -1.955", "H -2.262 -0.689 -2.289", "H -0.163 0.275 -3.129", "H -0.768 -1.006 2.405", "H 1.079 -2.691 0.842", "H -0.066 -3.977 2.519", "H -1.005 -3.818 0.304", "H -0.887 -0.344 0.274", "H 1.551 2.199 -1.362", "H 1.852 0.326 1.618", "H 0.605 1.101 2.110", "H 2.373 -1.043 -0.230", "H 2.659 0.446 -0.592", "H -2.154 -1.722 1.839", "H 2.154 1.491 -2.595"]}, "notes_on_the_results": {"doubts": ["The highest point of the climb is held point 1, and no saddle, so the barrier is only a rough one."]}, "run_times": ["search by a learned potential (OrbMol-v2) plus a model of solvation (29 atoms): 715 s on 32 vCPUs (Intel Xeon).", "convergence of saddles, with the descents to their ends, by B3LYP-D4 in C-PCM water, in PySCF, 12 runs (29 atoms): 307 to 1,222 s each on 16 vCPUs (AMD EPYC, Intel Xeon).", "relaxation of the lowest candidates by B3LYP-D4 in C-PCM water, in PySCF, 9 runs (29 atoms): 59 to 942 s each on 16 vCPUs (AMD EPYC, Intel Xeon).", "vibrations by B3LYP-D4 in C-PCM water, in PySCF, 13 runs (29 atoms): 588 to 1,066 s each on 32 vCPUs (AMD EPYC, Intel Xeon).", "def2-TZVPD single points in PySCF, in four functionals in SMD water, and in ωB97M-V also in C-PCM and a vacuum, 17 runs (29 atoms): 527 to 1,096 s each on 8 vCPUs (AMD EPYC, Intel Xeon).", "search by a learned potential (OrbMol-v2) plus a model of solvation, 5 runs (14 to 29 atoms): 138 to 1,306 s each on 16 vCPUs (AMD EPYC, Intel Xeon).", "relaxed scan of a bond by B3LYP-D4 in C-PCM water, in PySCF (29 atoms): 1,546 s on 16 vCPUs (AMD EPYC).", "relaxation of the lowest candidates by B3LYP-D4 in C-PCM water, in PySCF, 9 runs (2 to 15 atoms): 12 to 218 s each on 4 vCPUs (AMD EPYC).", "vibrations by B3LYP-D4 in C-PCM water, in PySCF (15 atoms): 170 s on 16 vCPUs (AMD EPYC).", "vibrations by B3LYP-D4 in C-PCM water, in PySCF, 5 runs (2 to 14 atoms): 7 to 282 s each on 4 vCPUs (AMD EPYC).", "def2-TZVPD single points in PySCF, in four functionals in SMD water, and in ωB97M-V also in C-PCM and a vacuum, 6 runs (2 to 15 atoms): 11 to 206 s each on 4 vCPUs (AMD EPYC).", "search by a learned potential (OrbMol-v2) plus a model of solvation, 3 runs (2 to 10 atoms): 11 to 213 s each on 4 vCPUs (AMD EPYC)."]}